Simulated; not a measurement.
{"formula": "MgCd4O5", "space_group": "I4/m", "property": "refractive index and optical absorption", "method": {"name": "r²SCAN by independent particles, moved to HSE06's gap, without excitons, local fields, phonons or spin–orbit coupling", "program": "dft", "known_error": "In our tests on 54 crystals with direct gaps over 1.2 eV, it missed the refractive index measured below the gap by 3% on average, while Abbe numbers were about a quarter too high, and absorption near the edge was often only half the measured."}, "notes": ["The onsets share the error of HSE06's gap. In our tests on 31 oxides and halides of Zn, Cd, Ga, In, Ge, Sn or Sb, HSE06's gap was nearly always narrower than the measured one, by 0.55 eV on average.", "Coordinates of k are in the reciprocal axes of the conventional cell.", "The remaining notes are on the crystal's structure and ground state.", "The gap of an oxide of Zn, Cd, In or tetravalent Sn in r²SCAN is often half the real one."], "values": {"refractive_index_at_long_wavelengths": 2.16, "electronic_permittivity": 4.66, "refractive_index_at_589_nm": 2.28, "refractive_index_at_589_nm_by_polarisation": {"across c": 2.27, "along c": 2.29}, "birefringence_at_long_wavelengths": 0.02, "birefringence_at_589_nm": 0.022, "abbe_number": null, "onset_of_direct_absorption_at_1_per_μm_eV": 2.72, "onset_above_band_gap_eV": 1.38, "onset_of_direct_absorption_at_10_per_μm_eV": 3.21, "direct_absorption_at_589_nm_per_μm": 0, "efficiency_of_an_ideal_solar_cell_0.5_μm_thick_by_direct_absorption_percent": 3.5}, "structure": {"cell": {"a": 7.316, "c": 4.623}, "sites": [["Mg", "2a", 0, 0, 0], ["Cd", "8h", 0.2016, 0.4023, 0], ["O", "2b", 0, 0, 0.5], ["O", "8h", 0.0878, 0.7193, 0]], "relaxed_in": "r²SCAN", "starting_structure": "a calculated one from the Alexandria database"}, "ground_state": {"method": "r²SCAN", "program": "dft", "energy_above_hull_meV_per_atom": 45, "magnetic_order": "none"}, "notes_on_the_results": {"notes": ["Every transition is moved up by 0.88 eV, which makes the least direct gap 2.59 eV, as in HSE06. The band gap in HSE06 is 1.33 eV, and without phonons nothing is absorbed between the two.", "The transition across r²SCAN's least direct gap, at a point near k = (0.02, 0.07, 0), is weak: its Kane energy 2|p|²/m is 0.04 eV, as a mean over polarisations (0.06 across c and 0.00 along c). The first transition at that point whose mean Kane energy is 1 eV or more lies 0.21 eV higher.", "Up to 10 eV, the mean ε₂, smoothed, has peaks of 3.6 at 6.6 eV and 3.7 at 8.5 eV.", "The mean index rises by 0.1425 from 656 to 486 nm, for an Abbe number of 9.0, which doesn't count, since the crystal absorbs at or near those wavelengths.", "Sunlight (AM1.5G) offers 35.2 mA/cm² above the band gap of 1.33 eV, of which a film 500 nm thick on a mirror, with no reflection at its front, absorbs 3.9 by direct transitions. With only the radiative loss of a perfect absorber with that gap, a film's efficiency would be 3.5%. With so indirect a gap a real film also absorbs with a phonon's help, as silicon does, and could be far more efficient."]}, "run_times": {"this_property": ["HSE06 single point with band energies (10 atoms, 6×6×6 k-mesh, bands at 4 k-points): 29 s on 16 vCPUs (AMD EPYC).", "r²SCAN single point with independent-particle optics, 2 runs (10 atoms, 256 k-points): 10 s (1 k-point for the optics, 15 empty bands) and 5.0 min (29 empty bands) on 4 vCPUs (AMD EPYC).", "Together these used 28 vCPU-minutes."]}}